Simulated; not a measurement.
{"formula": "NaNbN2", "space_group": "R-3m", "property": "band gap", "method": {"name": "HSE06, without phonons or spin–orbit coupling, but for the values that name the coupling", "program": "dft", "known_error": "In our tests on 150 semiconductors to which it gave 1 to 4 eV, HSE06 missed the measured gap by 0.3 eV on average, and was up to about 1 eV too narrow in ionic ones."}, "notes": ["Coordinates of k are in the reciprocal axes of the conventional cell.", "The remaining notes are on the crystal's structure and ground state.", "A real form can lie above another if it is made at high pressure or temperature. DFT can also misrank two forms, as r²SCAN puts rutile above anatase, and hcp Co above bcc."], "structure": {"cell": {"a": 3.126, "c": 16.883}, "sites": [["Na", "3a", 0, 0, 0], ["Nb", "3b", 0, 0, 0.5], ["N", "6c", 0, 0, 0.2312]], "relaxed_in": "r²SCAN", "starting_structure": "a calculated one from the Materials Project"}, "values": {"band_gap_eV": 1.91, "gap_type": "indirect", "valence_top_at": "Γ", "conduction_bottom_at": "zone-boundary point k = (0, 0.5, 1)", "least_direct_gap_eV": 2.22, "least_direct_gap_at": "Γ", "band_gap_with_spin_orbit_eV": 1.89}, "ground_state": {"method": "r²SCAN", "program": "dft", "energy_above_hull_meV_per_atom": 12, "band_gap_eV": 1.32, "magnetic_order": "none"}, "notes_on_the_results": {"notes": ["The gap with spin–orbit coupling is HSE06's, less the 0.02 eV that the coupling takes from the gap in r²SCAN on this structure.", "The remaining notes are on the crystal's structure and ground state.", "The crystal lies 12 meV per atom above another structure of this formula, one from our own calculations in space group P2/c."]}, "run_times": {"this_property": ["HSE06 single point with band energies (4 atoms, 432 k-points, bands at 5 k-points): 10 s on 16 vCPUs (AMD EPYC).", "r²SCAN+SOC single point with band energies (4 atoms, 256 k-points, with a search for the band edges over many further k-points): 7 s on 4 vCPUs (AMD EPYC).", "Together these used 3.1 vCPU-minutes.", "Of these, the runs added for a study of the band edges with spin–orbit coupling (methods run: r²SCAN+SOC) used 28 vCPU-seconds.", "A calculation may also rest on runs that weren't added for it."]}}